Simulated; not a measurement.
{"formula": "CuIn3", "space_group": "Pnma", "property": "Bader charges", "method": {"name": "r²SCAN, with Bader's analysis of the density", "program": "our DFT code", "known_error": "In our tests on over 100 crystals, our DFT code's and VASP's mean charges of an element differed by 0.01 e in the median, and by about 0.3 e at most, in perchlorates, where our DFT code's match a calculation with all the electrons."}, "notes": ["A Bader charge is not an oxidation state: in a salt it's usually smaller, and in an alloy it also counts how the atoms share the space.", "Our own script averages the atoms' charges, and gives any maximum of the density on a bond between two like atoms of a non-metal or metalloid to those atoms.", "Electrons between the atoms, as in an electride, count as an atom's unless the density has a maximum there."], "values": {"mean_charges_e": {"Cu": -0.41, "In": 0.14}, "mean_basin_volumes_Å3": {"Cu": 16.5, "In": 23.4}}, "structure": {"cell": {"a": 7.004, "b": 8.347, "c": 5.928}, "sites": [["Cu", "4c", 0.1298, 0.25, 0.0462], ["In", "4c", 0.4949, 0.25, 0.8906], ["In", "8d", 0.1792, 0.5535, 0.8533]], "relaxed_in": "r²SCAN", "starting_structure": "a calculated one from the Alexandria database"}, "ground_state": {"method": "r²SCAN", "program": "our DFT code", "energy_above_hull_meV_per_atom": 79, "magnetic_order": "none"}, "run_times": {"this_property": ["Our DFT code, r²SCAN single point with Bader charges (16 atoms, 240 k-points): 42 s on 16 vCPUs (Intel Xeon)."]}}